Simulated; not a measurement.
{"formula": "MgMn4S8", "space_group": "R-3m", "property": "Bader charges", "method": {"name": "r²SCAN, with Bader's analysis of the density", "program": "our DFT code", "known_error": "In our tests on over 100 crystals, our DFT code's and VASP's mean charges of an element differed by 0.01 e in the median, and by about 0.3 e at most, in perchlorates, where our DFT code's match a calculation with all the electrons."}, "notes": ["Sites are numbered by element in the order of the structure's list, and are given only where an element's atoms differ by 0.05 e or more.", "A Bader charge is not an oxidation state: in a salt it's usually smaller, and in an alloy it also counts how the atoms share the space.", "Our own script averages the atoms' charges, and gives any maximum of the density on a bond between two like atoms of a non-metal or metalloid to those atoms.", "Electrons between the atoms, as in an electride, count as an atom's unless the density has a maximum there.", "The remaining notes are on the crystal's structure and ground state.", "Without a U, r²SCAN can turn an insulating sulfide or selenide with moments into a metal, as r²SCAN did GaV₄S₈ in our tests, though most such metals had no gap in HSE06 either.", "r²SCAN can give a metal moments that are too large, or that the real one lacks, and can choose the wrong order."], "caution": "The crystal's structure or ground state is in some doubt; see the notes after the results.", "structure": {"cell": {"a": 6.914, "c": 18.145}, "sites": [["Mg", "3a", 0, 0, 0], ["Mn", "3b", 0, 0, 0.5], ["Mn", "9d", 0.5, 0, 0.5], ["S", "6c", 0, 0, 0.2376], ["S", "18h", 0.1597, 0.8403, 0.0933]], "relaxed_in": "r²SCAN", "starting_structure": "a calculated one from the Materials Project"}, "values": {"mean_charges_e": {"Mg": 1.7, "Mn": 1.34, "S": -0.88}, "charges_of_unlike_sites_e": {"S1": -0.7, "S2": -0.95}, "mean_basin_volumes_Å3": {"Mg": 5.7, "Mn": 9.4, "S": 25.9}}, "ground_state": {"method": "r²SCAN", "program": "our DFT code", "energy_above_hull_meV_per_atom": 32, "magnetic_order": "ferrimagnetic", "kind_of_order_is_decided_in_this_method": false}, "notes_on_the_results": {"notes": ["The remaining notes are on the crystal's structure and ground state.", "The magnetic order is undecided, since the lowest states are too close to rank with confidence.", "The Mn ions lie on a symmetry axis and, by a rough count from the net moment, may have their d level partly filled, and no run started from a Jahn–Teller distortion that alternates from ion to ion. So r²SCAN could have missed a gap that needs such a distortion, or an order of the orbitals or charges."]}, "run_times": {"this_property": ["Our DFT code, r²SCAN single point with Bader charges (13 atoms, 392 k-points, spin-polarised): 28 s on 16 vCPUs (AMD EPYC)."]}}